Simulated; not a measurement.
{"formula": "Nb12AuAl3", "space_group": "Pmmm", "property": "electric field gradients and quadrupole couplings", "method": {"name": "r²SCAN", "program": "dft", "known_error": "These runs use's own PAW data, which differ from the ground state's."}, "notes": ["The gradients are for atoms at rest. Vzz is the tensor's principal value of largest size. A coupling is the size of eQVzz/h, for the isotope's tabulated quadrupole moment Q (Stone, IAEA, INDC(NDS)-0833, 2021). A site's number counts its element's sites in the structure's order.", "Spin–orbit coupling is left out, which can move the gradients at and beside Au. In our tests it moved some heavy elements' by next to nothing, and Bi's in Bi₂Se₃ by over half."], "caution": "Some of these results are doubtful; see the notes after them.", "structure": {"cell": {"a": 5.183, "b": 5.207, "c": 10.374}, "sites": [["Nb", "2m", 0, 0.251, 0], ["Nb", "2n", 0, 0.2455, 0.5], ["Nb", "2s", 0.5, 0, 0.1224], ["Nb", "2s", 0.5, 0, 0.3713], ["Nb", "4x", 0.2463, 0.5, 0.2514], ["Au", "1f", 0.5, 0.5, 0], ["Al", "1h", 0.5, 0.5, 0.5], ["Al", "2q", 0, 0, 0.2509]], "relaxed_in": "r²SCAN", "starting_structure": "a calculated one from the Alexandria database"}, "values": {"sites": {"Nb1": {"Vzz_1e21_V_per_m2": 6.8, "asymmetry": 0.45, "isotope": "93Nb", "quadrupole_coupling_size_MHz": 52.6, "highest_NQR_line_MHz": 8.62}, "Nb2": {"Vzz_1e21_V_per_m2": 14.9, "asymmetry": 0.26, "isotope": "93Nb", "quadrupole_coupling_size_MHz": 115, "highest_NQR_line_MHz": 19.1}, "Nb3": {"Vzz_1e21_V_per_m2": 13.7, "asymmetry": 0.17, "isotope": "93Nb", "quadrupole_coupling_size_MHz": 106, "highest_NQR_line_MHz": 17.6}, "Nb4": {"Vzz_1e21_V_per_m2": 11.3, "asymmetry": 0.06, "isotope": "93Nb", "quadrupole_coupling_size_MHz": 87.5, "highest_NQR_line_MHz": 14.6}, "Nb5": {"Vzz_1e21_V_per_m2": 12.6, "asymmetry": 0.05, "isotope": "93Nb", "quadrupole_coupling_size_MHz": 97.4, "highest_NQR_line_MHz": 16.2}, "Au": {"Vzz_1e21_V_per_m2": 4.87, "asymmetry": 0.42, "Vzz_axis": "along c", "isotope": "197Au", "quadrupole_coupling_size_MHz": 64.4, "highest_NQR_line_MHz": 33.1}, "Al1": {"Vzz_1e21_V_per_m2": -0.33, "asymmetry": 0.26, "isotope": "27Al", "quadrupole_coupling_size_MHz": 1.16, "highest_NQR_line_MHz": 0.343}, "Al2": {"Vzz_1e21_V_per_m2": -0.07, "asymmetry": 0.99, "isotope": "27Al", "quadrupole_coupling_size_MHz": 0.248, "highest_NQR_line_MHz": 0.066}}}, "ground_state": {"method": "r²SCAN", "program": "dft", "energy_above_hull_meV_per_atom": 23, "magnetic_order": "none"}, "notes_on_the_results": {"notes": ["By Löwdin's projections in the DFT code, Au's d orbitals hold 9.36 electrons, and dxy + dx²−y² − (dxz + dyz)/2 − dz² is 0.00, with z along the axis of Vzz. These counts move charge from anions to cations, so they compare only between sites with like neighbours, and to about 0.03 electron. A positive imbalance makes Vzz more positive, but uneven p orbitals, which aren't counted, often outweigh it.", "The gradient at Au is less sure than the known error says. Those of linear gold(I) were 11 to 38% too small, and those of square-planar gold(III) up to 1.9 mm/s off, most of all where the measured one is near zero.", "At Nb1, Nb2, Nb3, Nb4, Nb5, Al1 and Al2, a coarser mesh of k-points may change the gradient by up to a quarter, or by 0.04 × 10²¹ V/m² where it is small.", "Where the asymmetry is near 1, Vzz's sign and axis say little."]}, "run_times": {"this_property": ["r²SCAN single point with electric field gradients (16 atoms, 648 k-points): 7.0 min on 4 vCPUs (Intel Xeon).", "r²SCAN single point with electric field gradients on a coarser k-mesh as a check (16 atoms, 320 k-points): 65 s on 4 vCPUs (Intel Xeon).", "r²SCAN single point (16 atoms, 320 k-points): 16 s on 16 vCPUs (AMD EPYC).", "Together these used 37 vCPU-minutes."]}}